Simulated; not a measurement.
{"formula": "Sr6N3H2Br", "space_group": "P-3m1", "property": "orbital make-up of the electronic states", "method": {"name": "r²SCAN, with Löwdin's projections of the states", "program": "our DFT code", "known_error": "In our tests on 61 crystals, our DFT code and VASP agreed within 0.05 eV on a centre and 1 point on a share nine times in ten, but another choice of orbitals often changes a share by 10 to 60% of itself, and typically moves a centre by 0.1 eV, or by 0.3 for an early metal's d and 0.7 for a metal's p."}, "notes": ["Our DFT code projects the states on free atoms' orbitals, made orthogonal by Löwdin's method, and our own script averages over energy, so counts and shares are approximate.", "A shell's centre is the mean energy of the middle 80% of its filled states, over all its element's atoms, and its marks are the means around their 10% and 90% points. Its count includes its share of the bonds, so a formally empty shell has one too.", "What a shell has below the lowest energy that is counted, as in the 2s bands of N, O and F, is left out, so its count can be short.", "Energies are from the valence-band top, and states are counted down to −12 eV. A shell may have gaps between its marks, so its centre is a mean and needn't be a level. Weight in a distant band can pull a mark far out, and the centre too.", "The shares of the highest filled and the lowest empty state are means over any states that are degenerate with them. Those within 0.3 eV can differ, since a flatter band nearby can outweigh that state.", "The rest of the states lies in shells that aren't named, such as most elements' outer s, or in no orbital, as between the atoms. Most metals' empty p shells aren't projected on, so their neighbours' counts and shares take in part of that weight.", "The empty d shell of Sr is projected on for the shares, and not for the counts.", "The d shell of Sr is wide enough to take in part of the neighbours' states, so its weight in the filled states can be too high.", "These states are calculated without spin–orbit coupling, which would split Br 4p.", "The remaining notes are on the crystal's structure and ground state.", "The gap in r²SCAN is typically 20 to 30% too narrow, by our tests."], "structure": {"cell": {"a": 3.852, "c": 19.945}, "sites": [["Sr", "2c", 0, 0, 0.2465], ["Sr", "2d", "1/3", "2/3", 0.0676], ["Sr", "2d", "1/3", "2/3", 0.6183], ["N", "1a", 0, 0, 0], ["N", "2d", "1/3", "2/3", 0.3142], ["H", "2d", "1/3", "2/3", 0.8429], ["Br", "1b", 0, 0, 0.5]], "relaxed_in": "r²SCAN", "starting_structure": "a calculated one, made by putting other elements into a structure from the Materials Project or the Crystallography Open Database and relaxing it with the learned potential PET-OMat"}, "values": {"filled_shells": {"N 2p": {"electrons_per_atom": 4.9, "centre_eV": -0.31, "lower_mark_eV": -0.8, "upper_mark_eV": 0.0}, "H 1s": {"electrons_per_atom": 1.6, "centre_eV": -3.01, "lower_mark_eV": -3.5, "upper_mark_eV": -2.1}, "Br 4p": {"electrons_per_atom": 5.7, "centre_eV": -4.11, "lower_mark_eV": -4.8, "upper_mark_eV": -3.1}}, "shares_within_0.3_eV_of_the_valence_band_top_percent": {"N 2p": 74, "Sr 4d": 20, "H 1s": 1, "the rest": 5}, "shares_within_0.3_eV_of_the_conduction_band_bottom_percent": {"Sr 4d": 79, "N 2p": 4, "the rest": 16}, "shares_of_the_highest_filled_state_percent": {"N 2p": 76, "Sr 4d": 21, "Br 4p": 1, "the rest": 2}, "shares_of_the_lowest_empty_state_percent": {"Sr 4d": 77, "N 2p": 2, "the rest": 21}}, "ground_state": {"method": "r²SCAN", "program": "our DFT code", "energy_above_hull_meV_per_atom": 4, "magnetic_order": "none"}, "run_times": {"this_property": ["Our DFT code, r²SCAN single point with density of states, 2 runs (12 atoms, 192 k-points, 867-point k-mesh for the density of states): 14 to 16 s each on 16 vCPUs (Intel Xeon).", "Of these, the runs added for the analysis of the shells (methods run: r²SCAN) used 3.7 vCPU-minutes.", "Of these, the runs added for the analysis of the band edges (methods run: r²SCAN) used 4.3 vCPU-minutes.", "A calculation may also rest on runs that weren't added for it."]}}